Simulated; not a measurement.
{"formula": "AlWO4", "space_group": "P2_1/c", "property": "electric field gradients and quadrupole couplings", "method": {"name": "r²SCAN+U (U = 3 eV on W)", "program": "dft", "known_error": "In our tests on 74 crystals, none a known magnet or with a U, 83 quadrupole couplings lay typically 10% from the measured ones, but small ones can be far off, and in four salts with nearly degenerate d orbitals Fe's Mössbauer splittings were mostly 1.6 to 3 times too large."}, "notes": ["The gradients are for atoms at rest. Vzz is the tensor's principal value of largest size. A coupling is the size of eQVzz/h, for the isotope's tabulated quadrupole moment Q (Stone, IAEA, INDC(NDS)-0833, 2021). A site's number counts its element's sites in the structure's order.", "Spin–orbit coupling is left out, which can move the gradients at and beside W. In our tests it moved some heavy elements' by next to nothing, and Bi's in Bi₂Se₃ by over half.", "We haven't compared a gradient at W with measurement, so the known error doesn't cover it.", "The gradients are those of the magnetic state, whose order, uneven filling of the orbitals or slight distortion can give a site a gradient or an asymmetry that the structure's symmetry forbids. Where it makes a site's atoms differ, the largest is given. An NQR line leaves out the hyperfine field of that order, which would split it.", "The remaining notes are on the crystal's structure and ground state.", "The gap in r²SCAN+U may be too narrow, but a U on Mo or W can also open a gap in a crystal that is really a metal.", "The magnetic orders were compared without spin–orbit coupling, which is strong on W, and can change which is lowest.", "r²SCAN+U can choose the wrong magnetic order, or give one to a crystal that really has none.", "A U can give moments to a compound with one d electron that really has none, as it does the metal SrVO₃, and VO₂, whose ions really pair."], "caution": "Some of these results are doubtful; see the notes after them.", "values": {"sites": {"Al": {"Vzz_1e21_V_per_m2": 0.93, "asymmetry": 0.97, "isotope": "27Al", "quadrupole_coupling_size_MHz": 3.29, "highest_NQR_line_MHz": 0.875}, "W": {"Vzz_1e21_V_per_m2": -32.5, "asymmetry": 0.2}, "O1": {"Vzz_1e21_V_per_m2": -2.66, "asymmetry": 0.78, "isotope": "17O", "quadrupole_coupling_size_MHz": 1.64, "highest_NQR_line_MHz": 0.451}, "O2": {"Vzz_1e21_V_per_m2": -2.92, "asymmetry": 1.0, "isotope": "17O", "quadrupole_coupling_size_MHz": 1.81, "highest_NQR_line_MHz": 0.478}}}, "structure": {"cell": {"a": 5.405, "b": 4.499, "c": 5.431, "beta": 112.84}, "sites": [["Al", "2a", 0, 0, 0], ["W", "2d", 0.5, 0, 0.5], ["O", "4e", 0.1468, 0.197, 0.3392], ["O", "4e", 0.3404, 0.6929, 0.64]], "relaxed_in": "r²SCAN+U (U = 3 eV on W)", "starting_structure": "a calculated one from the Alexandria database"}, "ground_state": {"method": "r²SCAN+U", "program": "dft", "energy_above_hull_meV_per_atom": 51, "magnetic_order": "antiferromagnetic"}, "notes_on_the_results": {"notes": ["By Löwdin's projections, Al's p orbital along the axis of Vzz holds 0.41 electrons, and the two across it 0.44 each on average. These counts move charge from anions to cations, so they compare only between sites with like neighbours, and to about 0.03 electron. In our tests an imbalance of under 0.2 electron followed the gradient poorly.", "Where the asymmetry is near 1, Vzz's sign and axis say little.", "The remaining notes are on the crystal's structure and ground state.", "The crystal lies 51 meV per atom above another structure of this formula, a measured one (COD 1544388) in space group C2/m.", "The electrons with a U may settle in several states, and this is the lowest that a search found in this cell."]}, "run_times": {"this_property": ["r²SCAN+U single point with electric field gradients (24 atoms, 168 k-points, spin-polarised): 36 s on 16 vCPUs (AMD EPYC).", "r²SCAN+U single point (24 atoms, 168 k-points, spin-polarised): 43 s on 16 vCPUs (AMD EPYC).", "Together these used 21 vCPU-minutes."]}}